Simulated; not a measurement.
{"formula": "TiBrCl2", "space_group": "Amm2", "property": "altermagnetism and spin splitting", "method": {"name": "r²SCAN+U+rVV10 (U = 1.4 eV on Ti)", "program": "dft", "known_error": "Its classing of a given order agreed with a second analysis for all 137 antiferromagnets in our tests, and r²SCAN overstated the largest splitting by 40% in the one metal that we set against photoemission (Yang et al., arXiv:2405.12575)."}, "notes": ["These values belong to the calculated collinear order, which may well not be the real one, and another order would have others.", "The remaining notes are on the crystal's structure and ground state.", "In our tests on five chlorides and bromides, the gap in r²SCAN with a U was up to 1.5 eV too narrow.", "r²SCAN+U+rVV10 can choose the wrong magnetic order, or give one to a crystal that really has none.", "A U can give moments to a compound with one d electron that really has none, as it does the metal SrVO₃, and VO₂, whose ions really pair."], "caution": "Some of these results are doubtful; see the notes after them.", "structure": {"cell": {"a": 5.979, "b": 11.156, "c": 6.292}, "sites": [["Ti", "4c", 0.2531, 0, 0], ["Br", "4d", 0, 0.1608, 0.1679], ["Cl", "2a", 0, 0, 0.6976], ["Cl", "2b", 0.5, 0, 0.3057], ["Cl", "4e", 0.5, 0.1492, 0.8431]], "relaxed_in": "r²SCAN+U+rVV10 (U = 1.4 eV on Ti)", "starting_structure": "a calculated one from the Open Quantum Materials Database"}, "values": {"is_altermagnet": true, "largest_spin_moment_within_a_sphere_μB": 0.75, "wave_type": "d", "mean_splitting_in_the_top_1_eV_of_filled_states_eV": 0.009, "mean_splitting_in_the_bottom_1_eV_of_empty_states_eV": 0.006, "largest_splitting_in_those_filled_states_eV": 0.036, "is_clearly_below_other_sorts_of_order": false, "best_other_order_less_best_altermagnet_meV_per_magnetic_atom": -0.2}, "ground_state": {"method": "r²SCAN+U+rVV10", "program": "dft", "energy_above_hull_meV_per_atom": 31, "magnetic_order": "antiferromagnetic"}, "notes_on_the_results": {"notes": ["In the calculated order, spins are opposed in all of the Ti–Ti pairs at 2.95 Å and in all at 3.03 Å. The real crystal's pattern can be another.", "It is an altermagnet, of d-wave type. No translation or inversion takes one spin's atoms to the other's, but a twofold rotation does. So the two spins' bands are split, with a sign that changes across two surfaces through Γ. Of the orders that were searched, the best that isn't an altermagnet lies within 0.5 meV per Ti of it, which is too close to rank. That compares the best order of each sort on the structure and k-points of the search's rougher runs, and so leaves out what each gains by relaxing. An order that alternates from cell to cell is no altermagnet. For each of the 5 distinct ways to double the cell, the one that is most like this order was also run, with no atom moved from this order's own relaxed structure. The lowest of those, which alternates across the (010) planes, lies within 0.5 meV per Ti of it, which is too close to rank. The energy that is given for the best other order counts the lowest of the doubled cells too.", "The splittings leave out spin–orbit coupling, and are between each band and the same band of the other spin at its k-point. A mean splitting is over a mesh of 1,009 k-points that is skewed to keep off the planes where symmetry allows no splitting. The largest splitting found in the top 1 eV of the filled states is 0.036 eV, between −0.34 and −0.30 eV from the valence top, at a point near k = (0.24, 0.01, 0.58). Bands are paired in order of energy, which understates a splitting where they cross. Here k is in the reciprocal axes of the conventional cell."]}, "run_times": {"this_property": ["r²SCAN+U+rVV10 single point with band energies (8 atoms, 200 k-points, bands at 504 k-points, spin-polarised): 81 s on 16 vCPUs (Intel Xeon).", "r²SCAN+U+rVV10 single point, 6 runs (spin-polarised): from 10 s to 24 s (both of those: 16 atoms, 96 k-points) on 16 vCPUs, summing to 1.9 min.", "Together these used 52 vCPU-minutes."]}}